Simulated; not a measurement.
{"formula": "AgBiMo4O14", "space_group": "I4", "property": "lattice thermal conductivity", "of": {"temperature_K": 300}, "method": {"name": "harmonic phonons by finite displacements in r²SCAN", "program": "Our DFT code for the forces and phonopy 4.13 for the interpolation, with our own scripts for the force constants and sums", "known_error": "In our tests of r²SCAN, 11 of 136 crystals with a measured structure had an imaginary mode, and in 7 crystals whose lowest mode was at 20i to 73i cm⁻¹, VASP's lay within 9 cm⁻¹ of it."}, "notes": ["The vibrations are calculated without spin–orbit coupling, which can shift them with such heavy atoms.", "The remaining notes are on the crystal's structure and ground state.", "r²SCAN puts Cu's and Ag's filled d levels too high, so such a compound's gap is typically 0.8 to 1.5 eV too narrow, and can close.", "With spin–orbit coupling a gap in r²SCAN is usually too narrow, so it needn't be nearer the real one than the gap without."], "caution": "Some of these results are doubtful; see the notes after them.", "values": {"conductivity_W_per_m_K": null}, "structure": {"cell": {"a": 8.939, "c": 8.26}, "sites": [["Ag", "2a", 0, 0, 0.0025], ["Bi", "2a", 0, 0, 0.4089], ["Mo", "8c", 0.1226, 0.3333, 0.7178], ["O", "4b", 0, 0.5, 0.1828], ["O", "8c", 0.0656, 0.2449, 0.8917], ["O", "8c", 0.1039, 0.2095, 0.5556], ["O", "8c", 0.1097, 0.8091, 0.2365]], "relaxed_in": "r²SCAN", "starting_structure": "a calculated one from the Open Quantum Materials Database"}, "ground_state": {"method": "r²SCAN", "program": "our DFT code", "energy_above_hull_meV_per_atom": 45, "magnetic_order": "none"}, "notes_on_the_results": {"notes": ["No conductivity was calculated, since the Boltzmann equation needs every phonon to be real.", "There are imaginary modes at 2 of the 4 wavevectors that were calculated. The lowest calculated mode is 21i cm⁻¹ at Γ. It has 68% of its kinetic energy on O and 32% on Mo. O moves furthest. So the crystal would probably distort at 0 K, unless zero-point motion prevents it. Heat can make such a structure stable, which harmonic phonons can't show."]}, "run_times": {"this_property": ["Our DFT code, r²SCAN single point (20 atoms, 4×4×4 k-mesh): 24 s on 4 vCPUs (AMD EPYC).", "Our DFT code, r²SCAN single point, 138 runs: from 11 s (20 atoms, 4×4×4 k-mesh) to 41 s (40 atoms, 32 k-points) on 16 vCPUs (AMD EPYC), summing to 57 min.", "Our DFT code, r²SCAN DFPT permittivity and Born charges with their ground state (20 atoms, 45 k-points, further k-points of its own for the field's response): 13 s on 16 vCPUs (AMD EPYC).", "phonopy, phonon spectrum and thermal properties from given force constants (20 atoms): 5 s on 4 vCPUs (AMD EPYC).", "phonopy, phonon density of states from given force constants (20 atoms): 3 s on 4 vCPUs (AMD EPYC).", "Together these used 15 vCPU-hours."]}}